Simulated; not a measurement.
{"formula": "GaCl2F", "space_group": "Pnna", "property": "electric field gradients and quadrupole couplings", "method": {"name": "r²SCAN+rVV10", "program": "dft", "known_error": "In our tests on 74 crystals, 83 quadrupole couplings of various elements lay typically 10% from the measured ones, and within 25% four times in five, though small ones can be far off."}, "notes": ["The gradients are for atoms at rest. Vzz is the tensor's principal value of largest size. A coupling is the size of eQVzz/h, for the isotope's tabulated quadrupole moment Q (Stone, IAEA, INDC(NDS)-0833, 2021).", "The remaining notes are on the crystal's structure and ground state.", "The gap of a halide in r²SCAN+rVV10 is typically 25 to 35% too narrow, by our tests."], "structure": {"cell": {"a": 5.857, "b": 4.535, "c": 14.476}, "sites": [["Ga", "4c", 0.25, 0, 0.1602], ["Cl", "8e", -0.0123, 0.2495, 0.0994], ["F", "4d", 0.3807, 0.25, 0.25]], "relaxed_in": "r²SCAN+rVV10", "starting_structure": "a calculated one from the Alexandria database"}, "values": {"sites": {"Ga": {"Vzz_1e21_V_per_m2": -12.6, "asymmetry": 0.63, "isotope": "69Ga", "quadrupole_coupling_size_MHz": 52.1, "highest_NQR_line_MHz": 27.7}, "Cl": {"Vzz_1e21_V_per_m2": 21.8, "asymmetry": 0.03, "Vzz_axis": "towards a neighbouring Ga", "isotope": "35Cl", "quadrupole_coupling_size_MHz": 43.1, "highest_NQR_line_MHz": 21.5}, "F": {"Vzz_1e21_V_per_m2": 13.6, "asymmetry": 0.37}}}, "ground_state": {"method": "r²SCAN+rVV10", "program": "dft", "energy_above_hull_meV_per_atom": 57, "magnetic_order": "none"}, "notes_on_the_results": {"notes": ["Among the atoms of Cl, Vzz lies along 4 different directions.", "By Löwdin's projections, Cl's p orbital along the axis of Vzz holds 1.57 electrons, and the two across it 1.90 each on average. These counts move charge from anions to cations, so they compare only between sites with like neighbours, and to about 0.03 electron. In our tests such counts followed large changes of a gradient, but not always those of about 10%."]}, "run_times": {"this_property": ["r²SCAN+rVV10 single point with electric field gradients (16 atoms, 100 k-points): 33 s on 4 vCPUs (Intel Xeon).", "r²SCAN+rVV10 single point (16 atoms, 100 k-points): 43 s on 4 vCPUs (Intel Xeon).", "Together these used 5.1 vCPU-minutes."]}}